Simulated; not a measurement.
{"formula": "TiNbSnC", "space_group": "P6_3mc", "property": "electric field gradients and quadrupole couplings", "method": {"name": "r²SCAN", "program": "dft", "known_error": "In our tests on 74 crystals, 83 quadrupole couplings of various elements lay typically 10% from the measured ones, and within 25% four times in five, though small ones can be far off."}, "notes": ["The gradients are for atoms at rest. Vzz is the tensor's principal value of largest size. A coupling is the size of eQVzz/h, for the isotope's tabulated quadrupole moment Q (Stone, IAEA, INDC(NDS)-0833, 2021).", "Spin–orbit coupling is left out, which can move the gradients at and beside Sn. In our tests it moved some heavy elements' by next to nothing, and Bi's in Bi₂Se₃ by over half."], "caution": "Some of these results are doubtful; see the notes after them.", "values": {"sites": {"Ti": {"Vzz_1e21_V_per_m2": 2.01, "asymmetry": 0.0, "isotope": "49Ti", "quadrupole_coupling_size_MHz": 12.0, "highest_NQR_line_MHz": 2.58}, "Nb": {"Vzz_1e21_V_per_m2": 2.49, "asymmetry": 0.0, "Vzz_axis": "along c", "isotope": "93Nb", "quadrupole_coupling_size_MHz": 19.3, "highest_NQR_line_MHz": 3.21}, "Sn": {"Vzz_1e21_V_per_m2": -27.8, "asymmetry": 0.0}, "C": {"Vzz_1e21_V_per_m2": 0.1, "asymmetry": 0.0}}}, "structure": {"cell": {"a": 3.179, "c": 13.956}, "sites": [["Ti", "2b", "1/3", "2/3", 0], ["Nb", "2b", "1/3", "2/3", 0.3332], ["Sn", "2b", "1/3", "2/3", 0.6651], ["C", "2a", 0, 0, 0.4221]], "relaxed_in": "r²SCAN", "starting_structure": "a calculated one from the Open Quantum Materials Database"}, "ground_state": {"method": "r²SCAN", "program": "dft", "energy_above_hull_meV_per_atom": 0, "magnetic_order": "none"}, "notes_on_the_results": {"notes": ["By Löwdin's projections, Nb's d orbitals hold 4.21 electrons, and dxy + dx²−y² − (dxz + dyz)/2 − dz² is −0.05, with z along the axis of Vzz. These counts move charge from anions to cations, so they compare only between sites with like neighbours, and to about 0.03 electron. A positive imbalance makes Vzz more positive, but uneven p orbitals, which aren't counted, often outweigh it.", "At Ti, Sn and C, a coarser mesh of k-points may change the gradient by up to a quarter, or by 0.04 × 10²¹ V/m² where it is small."]}, "run_times": {"this_property": ["r²SCAN single point with electric field gradients (8 atoms, 4,056 k-points): 20 s on 16 vCPUs (AMD EPYC).", "r²SCAN single point with electric field gradients (8 atoms, 2,000 k-points): 34 s on 4 vCPUs (AMD EPYC).", "r²SCAN single point (8 atoms, 1,024 k-points): 33 s on 4 vCPUs (AMD EPYC).", "Together these used 9.8 vCPU-minutes."]}}